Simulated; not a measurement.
{"formula": "SrCaSi", "space_group": "Pnma", "property": "self-trapping of a carrier as a small polaron", "of": {"carrier": "hole"}, "method": {"name": "r²SCAN supercell at one k-point, searched from several distortions in PBEsol, with the carrier's self-interaction avoided by taking its energy from an orbital of the distorted, neutral cell and its forces from a run with a twentieth of it", "program": "VASP 6.6.1, with our DFT code for the permittivities", "known_error": "In 34 cases in oxides and halides, of which only three were free holes, it agreed with measurement on whether a carrier traps itself."}, "notes": ["A starting distortion around a single atom was calculated for Si and Ca, and for no other element."], "structure": {"cell": {"a": 8.098, "b": 4.933, "c": 9.097}, "sites": [["Sr", "4c", 0.0222, 0.25, 0.1794], ["Ca", "4c", 0.1475, 0.25, 0.5744], ["Si", "4c", 0.2681, 0.25, 0.895]], "relaxed_in": "r²SCAN", "starting_structure": "a measured one from the Crystallography Open Database"}, "values": {"trapping_energy_eV": 0.0}, "ground_state": {"method": "r²SCAN", "program": "our DFT code", "energy_above_hull_meV_per_atom": 0, "magnetic_order": "none"}, "notes_on_the_results": {"notes": ["The supercell has 48 atoms, and its images lie 12.2 Å apart. In that cell, at one mean-value k-point, away from Γ, VASP relaxed two starting distortions with PBEsol, in which none bound the hole, and then the likeliest of them with r²SCAN. In r²SCAN, at that k-point, the undistorted cell's highest filled orbital is 60% on Si, 26% on Ca and 15% on Sr, counting only what lies within spheres about the atoms.", "No self-trapped hole was found. From the likeliest starting structure it spread too far to count as localised in both functionals, even when the forces that it exerts on the atoms were artificially increased. So the trapping energy is given as 0. A large polaron, wider than the cell, isn't ruled out.", "The remaining notes are on the crystal's structure and ground state.", "At its size, the gap in r²SCAN is typically 20 to 40% too narrow, by our tests, and can be under half the real one."]}, "run_times": {"this_property": ["Our DFT code, r²SCAN single point (12 atoms, 45 k-points): 8 s on 4 vCPUs (AMD EPYC).", "Our DFT code, r²SCAN DFPT Γ-point phonons, permittivity and Born charges with their ground state (12 atoms, 108 k-points, 500-point k-mesh for the density and further k-points of its own for the field's response): 2.3 min on 16 vCPUs (AMD EPYC)."]}}